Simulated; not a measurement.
{"series": "ZrO2 with 1 X on cation sites and 2 Ta on cation sites, in a cell of 32 formula units, stress-free", "what_changes": "the element X", "about": "These values are gathered from the members' own records, and the series may have further members that aren't given here. A pair of members is compared in the methods that have both. The methods disagree on it if two put it in opposite orders, each by more than any stated margin, and it's otherwise too close to tell if one is within that margin. Signs are counted likewise. A percentage is null where the mean size is within the margin. Agreement between methods doesn't show that they're right.", "quantities": [{"quantity": "the monoclinic (P2₁/c) phase's energy over the polar phase's, in meV per formula unit", "methods_and_checks": ["DFT, from structures that the learned potential PET-MAD proposed. Each semilocal functional has its own relaxations, and any other method is a single point on those of r²SCAN+rVV10. The nearest checks against measurements follow, for r²SCAN+rVV10. The tetragonal phase's energy over the monoclinic's at 0 K, against the heats of that change in hot HfO2 and ZrO2: 28% too high on 2 values (mark 30%); the change is 98% off. This missed our marks. Whether the dopants with which one lab found a high remanent polarisation (Y, La, Sr, Ba, Nd, Sm and Er) favour polar over monoclinic HfO2, at 6.25%, more than those with a low one (Al, Ga, In, Mg, Co and Ni): 42 of 42 pairs go the right way. This met our marks. The order within either group wasn't tested. Which way HfO2's phases move with more Y, Sr, Ba, Mg or Ce, against experiment: 5 of 6 go the right way. This met our marks. The wrong one is Mg's."], "members": [{"member": "Mg", "r²SCAN+rVV10": -33.4, "r²SCAN": -49.2, "PBEsol": -51.3, "LDA": -38.4, "HSE06": -60.8}, {"member": "Ca", "r²SCAN+rVV10": -32.0, "r²SCAN": -47.5, "PBEsol": -50.1, "LDA": -37.4, "HSE06": -58.9}, {"member": "Sr", "r²SCAN+rVV10": -29.1, "r²SCAN": -44.2, "PBEsol": -47.0, "LDA": -34.4, "HSE06": -55.4}, {"member": "Ba", "r²SCAN+rVV10": -27.2, "r²SCAN": -41.4, "PBEsol": -44.2, "LDA": -32.3, "HSE06": -51.9}], "agreement": {"margin": 2.0, "all methods": {"on_each_member's_sign": {"agree": 4, "disagree": 0}, "on_each_pair's_order": {"agree": 4, "disagree": 0, "too_close_to_tell": 2}}, "r²SCAN against r²SCAN+rVV10": {"on_each_member's_sign": {"agree": 4, "disagree": 0}, "on_each_pair's_order": {"agree": 4, "disagree": 0, "too_close_to_tell": 2}, "mean_difference": -15.2, "mean_absolute_difference_as_percent_of_the_mean_size": 49.8, "mean_absolute_difference_in_changes_between_members_as_percent_of_their_mean_size": 24.2}, "PBEsol against r²SCAN+rVV10": {"on_each_member's_sign": {"agree": 4, "disagree": 0}, "on_each_pair's_order": {"agree": 4, "disagree": 0, "too_close_to_tell": 2}, "mean_difference": -17.7, "mean_absolute_difference_as_percent_of_the_mean_size": 58.3, "mean_absolute_difference_in_changes_between_members_as_percent_of_their_mean_size": 15.3}, "LDA against r²SCAN+rVV10": {"on_each_member's_sign": {"agree": 4, "disagree": 0}, "on_each_pair's_order": {"agree": 4, "disagree": 0, "too_close_to_tell": 2}, "mean_difference": -5.2, "mean_absolute_difference_as_percent_of_the_mean_size": 17.1, "mean_absolute_difference_in_changes_between_members_as_percent_of_their_mean_size": 6.5}, "HSE06 against r²SCAN+rVV10": {"on_each_member's_sign": {"agree": 4, "disagree": 0}, "on_each_pair's_order": {"agree": 4, "disagree": 0, "too_close_to_tell": 2}, "mean_difference": -26.3, "mean_absolute_difference_as_percent_of_the_mean_size": 86.5, "mean_absolute_difference_in_changes_between_members_as_percent_of_their_mean_size": 40.5}}}, {"quantity": "the tetragonal (P4₂/nmc) phase's energy over the polar phase's, in meV per formula unit", "methods_and_checks": ["DFT, from structures that the learned potential PET-MAD proposed. Each semilocal functional has its own relaxations, and any other method is a single point on those of r²SCAN+rVV10. The nearest checks against measurements follow, for r²SCAN+rVV10. The tetragonal phase's energy over the monoclinic's at 0 K, against the heats of that change in hot HfO2 and ZrO2: 28% too high on 2 values (mark 30%); the change is 98% off. This missed our marks. Whether the dopants with which one lab found a high remanent polarisation (Y, La, Sr, Ba, Nd, Sm and Er) favour polar over monoclinic HfO2, at 6.25%, more than those with a low one (Al, Ga, In, Mg, Co and Ni): 42 of 42 pairs go the right way. This met our marks. The order within either group wasn't tested. Which way HfO2's phases move with more Y, Sr, Ba, Mg or Ce, against experiment: 5 of 6 go the right way. This met our marks. The wrong one is Mg's."], "members": [{"member": "Mg", "r²SCAN+rVV10": 26.7, "r²SCAN": 28.8, "PBEsol": 26.7, "LDA": 13.3, "HSE06": 30.5}, {"member": "Ca", "r²SCAN+rVV10": 23.9, "r²SCAN": 26.7, "PBEsol": 23.9, "LDA": 2.5, "HSE06": 28.5}, {"member": "Sr", "r²SCAN+rVV10": 21.2, "r²SCAN": 23.2, "LDA": -0.7, "HSE06": 25.3}, {"member": "Ba", "note": "Its own record lists a doubt. Of the Hf and Zr that could have eight bonds in the tetragonal cell, fewer keep them in r²SCAN (62%) than in r²SCAN+rVV10 (90%). So that cell has distorted there, and part of the difference between the functionals is one of structure.", "r²SCAN+rVV10": 22.8, "PBEsol": 21.5, "LDA": 2.4, "HSE06": 23.5}]}, {"quantity": "the polar phase's gap, in eV", "methods_and_checks": ["DFT, from structures that the learned potential PET-MAD proposed. Each semilocal functional has its own relaxations, and any other method is a single point on those of r²SCAN+rVV10. The gap counts a defect's level. The nearest checks against measurements follow. The HSE06 gap, against a film of Hf0.5Zr0.5O2: 6% too high on 1 value (mark 10%). This met our marks."], "members": [{"member": "Mg", "r²SCAN+rVV10": 4.11, "r²SCAN": 4.12, "PBEsol": 3.61, "LDA": 3.61, "HSE06": 5.22}, {"member": "Ca", "r²SCAN+rVV10": 4.13, "r²SCAN": 4.13, "PBEsol": 3.62, "LDA": 3.62, "HSE06": 5.24}, {"member": "Sr", "r²SCAN+rVV10": 4.1, "r²SCAN": 4.11, "PBEsol": 3.6, "LDA": 3.59, "HSE06": 5.22}, {"member": "Ba", "r²SCAN+rVV10": 3.86, "r²SCAN": 3.91, "PBEsol": 3.39, "LDA": 3.33, "HSE06": 4.97}], "agreement": {"margin": 0.03, "all methods": {"on_each_member's_sign": {"agree": 4, "disagree": 0}, "on_each_pair's_order": {"agree": 3, "disagree": 0, "too_close_to_tell": 3}}, "r²SCAN against r²SCAN+rVV10": {"on_each_member's_sign": {"agree": 4, "disagree": 0}, "on_each_pair's_order": {"agree": 3, "disagree": 0, "too_close_to_tell": 3}, "mean_difference": 0.0175, "mean_absolute_difference_as_percent_of_the_mean_size": 0.4, "mean_absolute_difference_in_changes_between_members_as_percent_of_their_mean_size": 18.3}, "PBEsol against r²SCAN+rVV10": {"on_each_member's_sign": {"agree": 4, "disagree": 0}, "on_each_pair's_order": {"agree": 3, "disagree": 0, "too_close_to_tell": 3}, "mean_difference": -0.495, "mean_absolute_difference_as_percent_of_the_mean_size": 12.2, "mean_absolute_difference_in_changes_between_members_as_percent_of_their_mean_size": 14.6}, "LDA against r²SCAN+rVV10": {"on_each_member's_sign": {"agree": 4, "disagree": 0}, "on_each_pair's_order": {"agree": 3, "disagree": 0, "too_close_to_tell": 3}, "mean_difference": -0.512, "mean_absolute_difference_as_percent_of_the_mean_size": 12.7, "mean_absolute_difference_in_changes_between_members_as_percent_of_their_mean_size": 11.0}, "HSE06 against r²SCAN+rVV10": {"on_each_member's_sign": {"agree": 4, "disagree": 0}, "on_each_pair's_order": {"agree": 3, "disagree": 0, "too_close_to_tell": 3}, "mean_difference": 1.11, "mean_absolute_difference_as_percent_of_the_mean_size": 27.5, "mean_absolute_difference_in_changes_between_members_as_percent_of_their_mean_size": 3.7}}}, {"quantity": "the barrier to uniform reversal by the tetragonal structure, in meV per formula unit", "methods_and_checks": ["DFT, from structures that the learned potential PET-MAD proposed. Each semilocal functional has its own relaxations, and any other method is a single point on those of r²SCAN+rVV10. A barrier is its top over the starting state, so it leaves out the larger climb from any lower structure on the way. Barriers have no measured values. The nearest checks against measurements follow, for r²SCAN+rVV10. The steepest slope of a uniform reversal's energy against its polarisation, on the route where it's least, against the coercive fields along c of (111) HfO2 films with Ce, Y or Zr: 7.7 times as large on 5 values (mark 50%). This missed our marks. Films switch by nuclei and moving walls."], "members": [{"member": "Mg", "r²SCAN+rVV10": 39.2, "r²SCAN": 37.4, "PBEsol": 39.2, "LDA": 37.2, "HSE06": 37.6}, {"member": "Ca", "note": "Its own record lists a doubt. In LDA the band by the tetragonal structure settled on another way than in r²SCAN+rVV10, so its top (42.1 meV per formula unit) isn't counted as this route's barrier.", "r²SCAN+rVV10": 41.0, "r²SCAN": 39.6, "PBEsol": 40.8, "HSE06": 39.3}, {"member": "Sr", "r²SCAN+rVV10": 36.8, "r²SCAN": 34.8, "PBEsol": 36.5, "LDA": 34.1, "HSE06": 34.9}, {"member": "Ba", "r²SCAN+rVV10": 37.3, "r²SCAN": 34.5, "PBEsol": 36.6, "LDA": 35.1, "HSE06": 34.5}], "agreement": {"margin": 2.0, "all methods": {"on_each_member's_sign": {"agree": 4, "disagree": 0}, "on_each_pair's_order": {"agree": 3, "disagree": 0, "too_close_to_tell": 3}}, "r²SCAN against r²SCAN+rVV10": {"on_each_member's_sign": {"agree": 4, "disagree": 0}, "on_each_pair's_order": {"agree": 3, "disagree": 0, "too_close_to_tell": 3}, "mean_difference": -2.0, "mean_absolute_difference_as_percent_of_the_mean_size": 5.2, "mean_absolute_difference_in_changes_between_members_as_percent_of_their_mean_size": 30.3}, "PBEsol against r²SCAN+rVV10": {"on_each_member's_sign": {"agree": 4, "disagree": 0}, "on_each_pair's_order": {"agree": 3, "disagree": 0, "too_close_to_tell": 3}, "mean_difference": -0.3, "mean_absolute_difference_as_percent_of_the_mean_size": 0.8, "mean_absolute_difference_in_changes_between_members_as_percent_of_their_mean_size": 15.2}, "HSE06 against r²SCAN+rVV10": {"on_each_member's_sign": {"agree": 4, "disagree": 0}, "on_each_pair's_order": {"agree": 3, "disagree": 0, "too_close_to_tell": 3}, "mean_difference": -2.0, "mean_absolute_difference_as_percent_of_the_mean_size": 5.2, "mean_absolute_difference_in_changes_between_members_as_percent_of_their_mean_size": 26.2}, "LDA against r²SCAN+rVV10": {"on_each_member's_sign": {"agree": 3, "disagree": 0}, "on_each_pair's_order": {"agree": 1, "disagree": 0, "too_close_to_tell": 2}, "mean_difference": -2.3, "mean_absolute_difference_as_percent_of_the_mean_size": 6.1, "mean_absolute_difference_in_changes_between_members_as_percent_of_their_mean_size": null}}}, {"quantity": "the barrier to uniform reversal across the cation planes, in meV per formula unit", "methods_and_checks": ["DFT, from structures that the learned potential PET-MAD proposed. Each semilocal functional has its own relaxations, and any other method is a single point on those of r²SCAN+rVV10. A barrier is its top over the starting state, so it leaves out the larger climb from any lower structure on the way. Barriers have no measured values. The nearest checks against measurements follow, for r²SCAN+rVV10. The steepest slope of a uniform reversal's energy against its polarisation, on the route where it's least, against the coercive fields along c of (111) HfO2 films with Ce, Y or Zr: 7.7 times as large on 5 values (mark 50%). This missed our marks. Films switch by nuclei and moving walls."], "members": [{"member": "Mg", "r²SCAN+rVV10": 128.1, "r²SCAN": 140.7, "PBEsol": 133.2, "LDA": 129.5, "HSE06": 161.2}, {"member": "Ca", "r²SCAN+rVV10": 129.7, "r²SCAN": 141.7, "PBEsol": 133.5, "LDA": 130.7, "HSE06": 162.2}, {"member": "Sr", "r²SCAN+rVV10": 125.8, "r²SCAN": 137.3, "PBEsol": 128.4, "LDA": 126.1, "HSE06": 157.0}, {"member": "Ba", "r²SCAN+rVV10": 117.6, "r²SCAN": 127.9, "PBEsol": 119.1, "LDA": 117.3, "HSE06": 146.3}], "agreement": {"margin": 2.0, "all methods": {"on_each_member's_sign": {"agree": 4, "disagree": 0}, "on_each_pair's_order": {"agree": 5, "disagree": 0, "too_close_to_tell": 1}}, "r²SCAN against r²SCAN+rVV10": {"on_each_member's_sign": {"agree": 4, "disagree": 0}, "on_each_pair's_order": {"agree": 5, "disagree": 0, "too_close_to_tell": 1}, "mean_difference": 11.6, "mean_absolute_difference_as_percent_of_the_mean_size": 9.3, "mean_absolute_difference_in_changes_between_members_as_percent_of_their_mean_size": 19.2}, "PBEsol against r²SCAN+rVV10": {"on_each_member's_sign": {"agree": 4, "disagree": 0}, "on_each_pair's_order": {"agree": 5, "disagree": 0, "too_close_to_tell": 1}, "mean_difference": 3.25, "mean_absolute_difference_as_percent_of_the_mean_size": 2.6, "mean_absolute_difference_in_changes_between_members_as_percent_of_their_mean_size": 31.1}, "LDA against r²SCAN+rVV10": {"on_each_member's_sign": {"agree": 4, "disagree": 0}, "on_each_pair's_order": {"agree": 5, "disagree": 0, "too_close_to_tell": 1}, "mean_difference": 0.6, "mean_absolute_difference_as_percent_of_the_mean_size": 0.6, "mean_absolute_difference_in_changes_between_members_as_percent_of_their_mean_size": 15.0}, "HSE06 against r²SCAN+rVV10": {"on_each_member's_sign": {"agree": 4, "disagree": 0}, "on_each_pair's_order": {"agree": 5, "disagree": 0, "too_close_to_tell": 1}, "mean_difference": 31.4, "mean_absolute_difference_as_percent_of_the_mean_size": 25.0, "mean_absolute_difference_in_changes_between_members_as_percent_of_their_mean_size": 37.6}}}, {"quantity": "the barrier on the lowest free path found, in meV per formula unit", "methods_and_checks": ["DFT, from structures that the learned potential PET-MAD proposed. Each semilocal functional has its own relaxations, and any other method is a single point on those of r²SCAN+rVV10. A barrier is its top over the starting state, so it leaves out the larger climb from any lower structure on the way. On a free path the rows of atoms needn't reverse in step, so its barrier depends on the cell's size. The main method is r²SCAN+rVV10. The other methods have only the saddle that is highest in the main one. Barriers have no measured values. The nearest checks against measurements follow, for r²SCAN+rVV10. The steepest slope of a uniform reversal's energy against its polarisation, on the route where it's least, against the coercive fields along c of (111) HfO2 films with Ce, Y or Zr: 7.7 times as large on 5 values (mark 50%). This missed our marks. Films switch by nuclei and moving walls."], "members": [{"member": "Mg", "r²SCAN+rVV10": 35.0, "r²SCAN": 32.6, "PBEsol": 35.4, "LDA": 31.8, "HSE06": 33.4}, {"member": "Ca", "r²SCAN+rVV10": 34.6, "r²SCAN": 33.0, "PBEsol": 34.4, "LDA": 29.9, "HSE06": 33.0}, {"member": "Sr", "r²SCAN+rVV10": 32.1, "r²SCAN": 30.1, "PBEsol": 32.1, "LDA": 28.2, "HSE06": 29.9}, {"member": "Ba", "r²SCAN+rVV10": 32.6, "r²SCAN": 28.3, "PBEsol": 32.3, "LDA": 29.9, "HSE06": 29.1}], "agreement": {"margin": 2.0, "all methods": {"on_each_member's_sign": {"agree": 4, "disagree": 0}, "on_each_pair's_order": {"agree": 1, "disagree": 0, "too_close_to_tell": 5}}, "r²SCAN against r²SCAN+rVV10": {"on_each_member's_sign": {"agree": 4, "disagree": 0}, "on_each_pair's_order": {"agree": 3, "disagree": 0, "too_close_to_tell": 3}, "mean_difference": -2.58, "mean_absolute_difference_as_percent_of_the_mean_size": 7.7, "mean_absolute_difference_in_changes_between_members_as_percent_of_their_mean_size": null}, "PBEsol against r²SCAN+rVV10": {"on_each_member's_sign": {"agree": 4, "disagree": 0}, "on_each_pair's_order": {"agree": 3, "disagree": 0, "too_close_to_tell": 3}, "mean_difference": -0.025, "mean_absolute_difference_as_percent_of_the_mean_size": 0.7, "mean_absolute_difference_in_changes_between_members_as_percent_of_their_mean_size": null}, "LDA against r²SCAN+rVV10": {"on_each_member's_sign": {"agree": 4, "disagree": 0}, "on_each_pair's_order": {"agree": 1, "disagree": 0, "too_close_to_tell": 5}, "mean_difference": -3.63, "mean_absolute_difference_as_percent_of_the_mean_size": 10.8, "mean_absolute_difference_in_changes_between_members_as_percent_of_their_mean_size": null}, "HSE06 against r²SCAN+rVV10": {"on_each_member's_sign": {"agree": 4, "disagree": 0}, "on_each_pair's_order": {"agree": 3, "disagree": 0, "too_close_to_tell": 3}, "mean_difference": -2.23, "mean_absolute_difference_as_percent_of_the_mean_size": 6.6, "mean_absolute_difference_in_changes_between_members_as_percent_of_their_mean_size": null}}}, {"quantity": "the polarisation that reverses by the tetragonal structure, in μC/cm²", "methods_and_checks": ["DFT, from structures that the learned potential PET-MAD proposed. Each semilocal functional has its own relaxations, and any other method is a single point on those of r²SCAN+rVV10. The nearest checks against measurements follow, for r²SCAN+rVV10. The polarisation by the tetragonal route, against spontaneous ones inferred from Y-doped HfO2 films: 12% off on 3 values (mark 20%). This met our marks. That polarisation, against √3 times the remanent one of (111) HfO2 films with Ce, Y or Zr: 2.1 times as large on 5 values (mark 20%); the changes are 46% off; 2 of 2 go the right way. This missed our marks. A remanent value counts only the part of a film that is polar and switches."], "members": [{"member": "Mg", "r²SCAN+rVV10": 53.4, "r²SCAN": 51.2, "PBEsol": 54.2, "LDA": 56.5}, {"member": "Ca", "r²SCAN+rVV10": 53.8, "r²SCAN": 51.6, "PBEsol": 54.5, "LDA": 56.7}, {"member": "Sr", "r²SCAN+rVV10": 53.5, "r²SCAN": 51.3, "PBEsol": 54.2, "LDA": 56.5}, {"member": "Ba", "r²SCAN+rVV10": 53.7, "r²SCAN": 51.1, "PBEsol": 54.2, "LDA": 56.7}], "agreement": {"margin": 0.3, "all methods": {"on_each_member's_sign": {"agree": 4, "disagree": 0}, "on_each_pair's_order": {"agree": 0, "disagree": 0, "too_close_to_tell": 6}}, "r²SCAN against r²SCAN+rVV10": {"on_each_member's_sign": {"agree": 4, "disagree": 0}, "on_each_pair's_order": {"agree": 1, "disagree": 0, "too_close_to_tell": 5}, "mean_difference": -2.3, "mean_absolute_difference_as_percent_of_the_mean_size": 4.3, "mean_absolute_difference_in_changes_between_members_as_percent_of_their_mean_size": null}, "PBEsol against r²SCAN+rVV10": {"on_each_member's_sign": {"agree": 4, "disagree": 0}, "on_each_pair's_order": {"agree": 0, "disagree": 0, "too_close_to_tell": 6}, "mean_difference": 0.675, "mean_absolute_difference_as_percent_of_the_mean_size": 1.3, "mean_absolute_difference_in_changes_between_members_as_percent_of_their_mean_size": null}, "LDA against r²SCAN+rVV10": {"on_each_member's_sign": {"agree": 4, "disagree": 0}, "on_each_pair's_order": {"agree": 0, "disagree": 0, "too_close_to_tell": 6}, "mean_difference": 3.0, "mean_absolute_difference_as_percent_of_the_mean_size": 5.6, "mean_absolute_difference_in_changes_between_members_as_percent_of_their_mean_size": null}}}, {"quantity": "the polarisation that reverses across the cation planes, in μC/cm²", "methods_and_checks": ["DFT, from structures that the learned potential PET-MAD proposed. Each semilocal functional has its own relaxations, and any other method is a single point on those of r²SCAN+rVV10. The nearest checks against measurements follow, for r²SCAN+rVV10. The polarisation by the tetragonal route, against spontaneous ones inferred from Y-doped HfO2 films: 12% off on 3 values (mark 20%). This met our marks. That polarisation, against √3 times the remanent one of (111) HfO2 films with Ce, Y or Zr: 2.1 times as large on 5 values (mark 20%); the changes are 46% off; 2 of 2 go the right way. This missed our marks. A remanent value counts only the part of a film that is polar and switches."], "members": [{"member": "Mg", "r²SCAN+rVV10": 67.5, "r²SCAN": 69.0, "PBEsol": 67.2, "LDA": 66.9}, {"member": "Ca", "r²SCAN+rVV10": 66.5, "r²SCAN": 68.0, "PBEsol": 66.3, "LDA": 66.1}, {"member": "Sr", "r²SCAN+rVV10": 66.4, "r²SCAN": 67.9, "PBEsol": 66.2, "LDA": 65.9}, {"member": "Ba", "r²SCAN+rVV10": 66.0, "r²SCAN": 67.8, "PBEsol": 66.0, "LDA": 65.5}], "agreement": {"margin": 0.3, "all methods": {"on_each_member's_sign": {"agree": 4, "disagree": 0}, "on_each_pair's_order": {"agree": 3, "disagree": 0, "too_close_to_tell": 3}}, "r²SCAN against r²SCAN+rVV10": {"on_each_member's_sign": {"agree": 4, "disagree": 0}, "on_each_pair's_order": {"agree": 3, "disagree": 0, "too_close_to_tell": 3}, "mean_difference": 1.57, "mean_absolute_difference_as_percent_of_the_mean_size": 2.4, "mean_absolute_difference_in_changes_between_members_as_percent_of_their_mean_size": 19.6}, "PBEsol against r²SCAN+rVV10": {"on_each_member's_sign": {"agree": 4, "disagree": 0}, "on_each_pair's_order": {"agree": 3, "disagree": 0, "too_close_to_tell": 3}, "mean_difference": -0.175, "mean_absolute_difference_as_percent_of_the_mean_size": 0.3, "mean_absolute_difference_in_changes_between_members_as_percent_of_their_mean_size": 19.6}, "LDA against r²SCAN+rVV10": {"on_each_member's_sign": {"agree": 4, "disagree": 0}, "on_each_pair's_order": {"agree": 5, "disagree": 0, "too_close_to_tell": 1}, "mean_difference": -0.5, "mean_absolute_difference_as_percent_of_the_mean_size": 0.8, "mean_absolute_difference_in_changes_between_members_as_percent_of_their_mean_size": 13.0}}}]}